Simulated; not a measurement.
{"formula": "CuRh2O4", "space_group": "I4_1/amd", "property": "magnetic ground state among collinear orders", "method": {"name": "r²SCAN", "program": "dft", "known_error": "On oxides and halides that come out as metals without a U in our tests, it told rightly whether a magnet has a net moment or is an antiferromagnet in 25 of 44, and gave moments to 32 of 38 that have no magnetic order. Its competing phases and elements may have used one too. Put on one zero, their energies agreed within 0.13 meV per atom in nine of ten, but about one magnetic run in fifty ended in another state."}, "notes": ["The moments are spins alone, and a site's is that within a sphere whose radius is about 0.4 of its atom's shortest bond.", "A real form can lie above another if it is made at high pressure or temperature. DFT can also misrank two forms, as r²SCAN puts rutile above anatase, and hcp Co above bcc.", "r²SCAN binds monovalent Cu in oxides too weakly against divalent Cu and the metal, by about 0.1 eV for each Cu atom in our test against measurement. So it makes Cu₂O unstable against CuO and Cu, though the real one is stable.", "Without a U, r²SCAN can turn an insulating oxide or halide with moments into a metal.", "r²SCAN can give a metal moments that are too large, or that the real one lacks, and can choose the wrong order."], "caution": "Some of these results are doubtful; see the notes after them.", "values": {"magnetic_order": "ferromagnetic", "kind_of_order_is_decided_in_this_method": true, "net_moment_μB_per_formula_unit": 1.0, "magnetisation_T": 0.15, "site_moments_μB": {"Cu": 0.43, "Rh": 0.13, "O": 0.07}, "spin_polarisation_at_fermi_level_percent": -94, "whole_band_gap_of_the_insulating_spin_eV": 1.45, "list_of_orders_from_another_structure_or_filling": [{"order": "parallel spins", "energy_meV_per_magnetic_atom": 0}, {"order": "spins opposed in half of the Cu–Cu pairs at 3.68 Å and all at 5.93 Å", "energy_meV_per_magnetic_atom": 11.2}, {"order": "spins opposed in 1/4 of the Cu–Cu pairs at 3.68 Å and half at 5.93 Å", "energy_meV_per_magnetic_atom": 13.4}, {"order": "spins opposed in half of the Cu–Cu pairs at 3.68 Å and half at 5.93 Å", "energy_meV_per_magnetic_atom": 15.0}, {"order": "spins opposed in all of the Cu–Cu pairs at 3.68 Å and none at 5.93 Å", "energy_meV_per_magnetic_atom": 30}]}, "measured": ["The measured magnetic order of its Cu atoms is antiferromagnetic, helical, k = (0, 0, 0.79), at 4 K, by neutron diffraction, on a powder (Ge et al., arXiv:1706.05881, 2017).", "The measured ordered moment of its Cu atoms is 0.56 μB, reduced by quantum fluctuations, at 4 K, by neutron diffraction, on a powder (Ge et al., arXiv:1706.05881, 2017).", "A real order can be non-collinear, or repeat over a longer distance than any of the few arrangements that are calculated.", "An ordered moment that is measured by neutrons includes the orbital part, and in an antiferromagnet is lowered by zero-point fluctuations of the spins, while a calculated one is the spin within a sphere.", "Measured: ordered moment 0.56 μB (tetragonally distorted spinel, powder, for Cu, 4 K, neutron scattering)."], "structure": {"origin_choice": 2, "cell": {"a": 6.155, "c": 8.045}, "sites": [["Cu", "4a", 0, 0.75, 0.125], ["Rh", "8d", 0, 0, 0.5], ["O", "16h", 0, 0.0326, 0.2473]], "relaxed_in": "r²SCAN", "starting_structure": "a calculated one from the Materials Project"}, "ground_state": {"method": "r²SCAN", "program": "dft", "energy_above_hull_meV_per_atom": 19}, "notes_on_the_results": {"notes": ["By their coarse meshes of k-points, the list's energies can be several meV off.", "The runs in the list of orders had another structure, spin state or filling of the orbitals than the ground state, so their energies don't measure the coupling of its spins.", "The polarisation is averaged over about 0.1 eV, and is negative since it favours the minority spin.", "The crystal's relaxation began in space group Fd-3m with 14 atoms in the primitive cell, and didn't keep that symmetry.", "The crystal lies 19 meV per atom above another structure of this formula, one built by analogy with a form of NaRh₂O₄, in space group Pnma.", "This is the lowest state found from 25 collinear starts. The list's distances and energies, per Cu, are from rougher runs with fewer k-points, on one structure close to the final one. With the two compared states relaxed and with the full k-points, the best other state lies 11.6 meV per Cu higher.", "The starting structure's symmetry leaves electrons in a partly filled degenerate level, so strains that split it were tried too, and led to this state.", "Parallel spins gain 30 meV per Cu on leaving the crystal's symmetry, under which the electrons share a degenerate level's orbitals equally. That comes from filling some of those orbitals rather than others, together with the distortion, and mostly from the filling if the atoms hardly move.", "It is a half-metal, with its gap in the majority spin. The polarisation's average reaches an edge of that gap, so the polarisation isn't a half-metal's 100% in the other spin, and the crystal may only be near one."]}}